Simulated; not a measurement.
{"series": "Capture at the levels of Tc_Al in α-Al₂O₃", "what_changes": "the charge", "about": "These values are gathered from the members' own records, and the series may have further members that aren't given here. A pair of members is compared in the methods that have both. The methods disagree on it if two put it in opposite orders, each by more than any stated margin, and it's otherwise too close to tell if one is within that margin. Signs are counted likewise. A percentage is null where the mean size is within the margin. Agreement between methods doesn't show that they're right.", "quantities": [{"quantity": "the level above the valence band, in eV", "methods_and_checks": ["DFT, in supercells of 120 to 224 sites, with the screened hybrid HSE06, r²SCAN with 1/ε∞ of exact exchange (DD-r²SCAN), the middle-range hybrid HISS and plain r²SCAN. Each has its own band edges and its own curves, along the line between the two charges' minima. A small v is a vacancy. HSE06's levels passed their lab check, missing 55 measured ones, mostly in Si, Ge and GaN, by 0.13 eV on average (10% of the gap), while HISS's and r²SCAN's failed it. HSE06's differences within a host missed by 0.14 eV, nearly their own mean size, its only three in oxides were about 0.4 eV too shallow, and no gate oxide or silicon nitride was checked."], "members": [{"member": "(+3/+2)", "note": "It's outside the gap in r²SCAN.", "HSE06": 0.31, "DD-r²SCAN": 0.88, "HISS": 0.47, "r²SCAN": -0.15}, {"member": "(+2/+1)", "HSE06": 1.05, "DD-r²SCAN": 1.64, "HISS": 1.28, "r²SCAN": 0.51}, {"member": "(+1/0)", "HSE06": 3.96, "DD-r²SCAN": 4.99, "HISS": 4.43, "r²SCAN": 3.4}, {"member": "(0/-1)", "HSE06": 5.46, "DD-r²SCAN": 6.55, "HISS": 6.08, "r²SCAN": 4.78}, {"member": "(-1/-2)", "note": "Its own record has further notes.", "HSE06": 6.84, "DD-r²SCAN": 8.05, "HISS": 7.63, "r²SCAN": 6.07}], "agreement": {"margin": 0.03, "all methods": {"on_each_member's_sign": {"agree": 4}, "on_each_pair's_order": {"agree": 10, "disagree": 0}}, "DD-r²SCAN against HSE06": {"on_each_member's_sign": {"agree": 5, "disagree": 0}, "on_each_pair's_order": {"agree": 10, "disagree": 0}, "mean_difference": 0.898, "mean_absolute_difference_as_percent_of_the_mean_size": 25.5, "mean_absolute_difference_in_changes_between_members_as_percent_of_their_mean_size": 10.2}, "HISS against HSE06": {"on_each_member's_sign": {"agree": 5, "disagree": 0}, "on_each_pair's_order": {"agree": 10, "disagree": 0}, "mean_difference": 0.454, "mean_absolute_difference_as_percent_of_the_mean_size": 12.9, "mean_absolute_difference_in_changes_between_members_as_percent_of_their_mean_size": 9.4}, "r²SCAN against HSE06": {"on_each_member's_sign": {"agree": 4}, "on_each_pair's_order": {"agree": 10, "disagree": 0}, "mean_difference": -0.602, "mean_absolute_difference_as_percent_of_the_mean_size": 17.1, "mean_absolute_difference_in_changes_between_members_as_percent_of_their_mean_size": 4.4}}}, {"quantity": "the mean of the two charges' relaxation energies, in eV", "methods_and_checks": ["DFT, in supercells of 120 to 224 sites, with the screened hybrid HSE06, r²SCAN with 1/ε∞ of exact exchange (DD-r²SCAN), the middle-range hybrid HISS and plain r²SCAN. Each has its own band edges and its own curves, along the line between the two charges' minima. A small v is a vacancy. These missed their lab check: 20 in HSE06, mostly in GaN, were too large by 0.17 eV on average (53% of their mean), as an offset and not a factor, though changes within a host were good to 28%."], "members": [{"member": "(+3/+2)", "note": "r²SCAN's rests on an extended curve.", "HSE06": 1.06, "DD-r²SCAN": 1.19, "HISS": 1.2, "r²SCAN": 0.89}, {"member": "(+2/+1)", "HSE06": 1.12, "DD-r²SCAN": 1.22, "HISS": 1.23, "r²SCAN": 0.98}, {"member": "(+1/0)", "HSE06": 1.06, "DD-r²SCAN": 1.12, "HISS": 1.12, "r²SCAN": 1.02}, {"member": "(0/-1)", "HSE06": 1.08, "r²SCAN": 1.05}, {"member": "(-1/-2)", "note": "Its own record has further notes.", "HSE06": 1.23, "DD-r²SCAN": 1.29, "HISS": 1.28, "r²SCAN": 1.22}]}, {"quantity": "the classical barrier to capturing an electron, in eV, where the level is in the gap and the curves give one under 2.5", "methods_and_checks": ["DFT, in supercells of 120 to 224 sites, with the screened hybrid HSE06, r²SCAN with 1/ε∞ of exact exchange (DD-r²SCAN), the middle-range hybrid HISS and plain r²SCAN. Each has its own band edges and its own curves, along the line between the two charges' minima. A small v is a vacancy. These missed their lab check: half of 16 in HSE06 were 0.12 to 2.3 eV where the measured activation energy is under 0.09, so a high one doesn't show that the real capture is slow."], "members": [{"member": "(+3/+2)", "note": "HSE06's is over 2.5."}, {"member": "(+2/+1)", "note": "HSE06's is over 2.5."}, {"member": "(+1/0)", "note": "HSE06's and r²SCAN's rest on an extended curve."}, {"member": "(0/-1)"}, {"member": "(-1/-2)", "note": "Its own record has further notes.", "HSE06": 0.0, "HISS": 0.07, "r²SCAN": 0.0}]}, {"quantity": "the classical barrier to capturing a hole, in eV, where the level is in the gap and the curves give one under 2.5", "methods_and_checks": ["DFT, in supercells of 120 to 224 sites, with the screened hybrid HSE06, r²SCAN with 1/ε∞ of exact exchange (DD-r²SCAN), the middle-range hybrid HISS and plain r²SCAN. Each has its own band edges and its own curves, along the line between the two charges' minima. A small v is a vacancy. These missed their lab check: half of 16 in HSE06 were 0.12 to 2.3 eV where the measured activation energy is under 0.09, so a high one doesn't show that the real capture is slow."], "members": [{"member": "(+3/+2)", "DD-r²SCAN": 0.02}, {"member": "(+2/+1)", "HSE06": 0.0, "DD-r²SCAN": 0.07, "HISS": 0.0, "r²SCAN": 0.05}, {"member": "(+1/0)"}, {"member": "(0/-1)", "note": "HSE06's is over 2.5."}, {"member": "(-1/-2)", "note": "Its own record has further notes. HSE06's is over 2.5."}]}]}